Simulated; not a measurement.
{"formula": "Ir2SnSb", "space_group": "Pmc2_1", "property": "Mössbauer parameters", "of": {"nucleus": "121Sb"}, "method": {"name": "r²SCAN", "program": "dft", "known_error": "In our tests its isomer shifts missed 16 measured ones by 0.5 mm/s on average, and its quadrupole couplings missed 83 measured ones of various elements, three of them Sb's, by 10% in the median."}, "notes": ["The parameters are for atoms at rest. Velocities are for the γ ray of 37.13 keV. The coupling is eQVzz, for the ground level's tabulated quadrupole moment Q of −543 mb (Stone, IAEA, INDC(NDS)-0833, 2021).", "The isomer shift is against InSb, from the density at the nucleus by a straight line that is fitted to the measured shifts of 16 sites. In our tests that line put InSb itself at +0.47 mm/s, and not at zero. How well it ranks similar crystals hasn't been tested.", "Spin–orbit coupling is left out, which can move the gradients at and beside Ir, Sn and Sb. In our tests it moved some heavy elements' by next to nothing, and Bi's in Bi₂Se₃ by over half."], "structure": {"cell": {"a": 3.984, "b": 6.685, "c": 5.72}, "sites": [["Ir", "2a", 0, 0.0327, 0], ["Ir", "2b", 0.5, 0.4657, 0.0075], ["Sn", "2a", 0, 0.34, 0.2966], ["Sb", "2b", 0.5, 0.1662, 0.707]], "relaxed_in": "r²SCAN", "starting_structure": "a calculated one from the Open Quantum Materials Database"}, "values": {"sites": {"Sb": {"isomer_shift_mm_per_s": 2.01, "quadrupole_coupling_mm_per_s": 3.95, "Vzz_1e21_V_per_m2": -9.01, "asymmetry": 0.79, "Vzz_axis": "towards a neighbouring Ir"}}}, "ground_state": {"method": "r²SCAN", "program": "dft", "energy_above_hull_meV_per_atom": 21, "magnetic_order": "none"}, "notes_on_the_results": {"notes": ["By Löwdin's projections, Sb's valence shell holds 1.58 s and 3.21 p electrons, of which the p orbital along the axis of Vzz holds 1.11 electrons, and the two across it 1.05 each on average. These counts move charge from anions to cations, so they compare only between sites with like neighbours, and to about 0.03 electron. In our tests an imbalance of under 0.2 electron followed the gradient poorly. In a few test crystals an s electron was worth about −19 mm/s of shift, and a p electron +1."]}, "run_times": {"this_property": ["r²SCAN single point with electric field gradients, 2 runs (8 atoms): 21 s (1,232 k-points) and 40 s (2,640 k-points) on 16 vCPUs (AMD EPYC).", "r²SCAN single point (8 atoms, 588 k-points): 43 s on 4 vCPUs (AMD EPYC).", "Together these used 19 vCPU-minutes."]}}